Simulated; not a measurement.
{"material": "amorphous Sc₀.₉Sr₀.₁O₁.₄₅ on Si", "family": "amorphous insulators on silicon, germanium and other cubic channels", "design": {"channel": "Si", "host": "Sc", "guest": "Sr", "share": 0.1, "nitrogen": 0}, "what": "one periodic stack of amorphous Sc₀.₉Sr₀.₁O₁.₄₅ and Si(001), with two interfaces", "formula": "Sc44Sr5O87Si88", "method": "A stack is periodic, with two abrupt interfaces on Si(001), and has no native oxide, interlayer, hydrogen or fixed charge. The insulator has just enough extra anions to take the electrons of the faces' cut bonds. The insulator was melted and quenched between the faces by the learned potential PET-MAD, with every mass set to 25 u, under restraints that keep the channel whole, its back bonds free of anions, the anions apart and the film unpolarised. Then r²SCAN relaxed it for up to about eight steps at one k-point, with the channel's inner planes held, and lined up the two sides by the potentials at their atoms. The insulator's edges are medians over 6 cells of the glass alone, which PET-MAD quenched and r²SCAN relaxed. They are from PBE0 with 1/ε∞ of exact exchange, in one snapshot of PET-MAD's zero-point and 300 K vibrations. The channel's edges are HSE06's at r²SCAN's lattice, with the valence edge raised as spin–orbit coupling raises r²SCAN's. The code is our DFT code, but for the channel's lattice and spin–orbit shift and the glass's ε∞, which are VASP's.", "check_against_measurements": {"summary": "This method failed its check, against internal photoemission from one group on 12 channels and photoemission from seven groups on silicon. Between channels, a change in the insulator's conduction edge over the channel's valence edge was 0.68 eV off (root mean square), where 0.5 was allowed and predicting no change gives 0.70. A change of insulator was 0.69 eV off for electrons, against 0.64, and 0.87 for holes, against 0.92. Without silica, both were about twice as far off as predicting no change. Against internal photoemission, the conduction edges of insulators other than silica lay 0.5 eV too low on silicon, on average, and 0.5 eV too high on germanium. Barriers for holes were 0.7 eV too high on average, and Al₂O₃'s and HfO₂'s on silicon 0.9 to 2.3 eV too high. Nine of the alloy channels weren't compared, SiGe among them. The channel's gap, which the barrier for electrons subtracts, is unchecked, as are the density, the permittivity and the bonds.", "properties": {}}, "caveats": ["The potential feels no long-range field, and it sets where the ions near the interface end up, and so the interface's dipole. Melting eight pairs again in r²SCAN moved their mean barriers by up to 0.7 eV, and the standard errors leave that out.", "A stack has a gap if r²SCAN gives it over 0.3 eV at its one k-point. The others are averaged in, and the mean is unsound if they are the majority.", "By our own rule, a cell is partly crystallised if its cations' strongest Bragg peak is over half a perfect crystal's. Glassy ones have 0.15 to 0.4 of it, and some lie between.", "The hybrid's gaps of these glasses can miss those of real films by about 2 eV either way. Silica's is 9.9 eV against a measured 8.9 (Afanas'ev and Stesmans, 2000)."], "against_photoemission": "This very pair wasn't compared. In the check's Sc₂O₃ on Si, the insulator's conduction edge over the channel's valence edge is 0.33 eV below one group's measured value, and the barrier for holes is 0.51 eV above what follows from that group's gap of the insulator. This design may miss by another amount.", "this_stack": {"electron_barrier_ev": 1.753, "hole_barrier_ev": 3.042, "r2scan_gap_at_one_k_point_ev": 1.256}, "mean_of_all_stacks": {"electron_barrier_ev": 1.682, "hole_barrier_ev": 3.112, "percent_with_a_gap": 100.0}, "partly_crystallised": false, "strongest_bragg_peak_of_the_cations": 0.256, "mean_atom_of_the_channel_faces": {"bonds_to_insulator_anions": 2.0, "bonds_to_insulator_cations": 0.0, "bonds_along_the_face": 0.0, "share_with_under_four_bonds": 0.0}, "largest_force_left_ev_angstrom": 0.189, "quench_ps": 14.1, "structure_from_learned_potential": {"lattice_angstrom": [[10.88, 0.0, 0.0], [0.0, 10.88, 0.0], [0.0, 0.0, 31.9]], "sites_fractional": [["Si", 0.0352, 0.0034, 0.4347], ["Si", 0.2237, 0.233, 0.4291], ["Si", 0.9806, 0.4718, 0.4327], ["Si", 0.2705, 0.7659, 0.4257], ["Si", 0.47, 0.9855, 0.4204], ["Si", 0.7784, 0.255, 0.4245], ["Si", 0.5322, 0.5016, 0.4278], ["Si", 0.7202, 0.7298, 0.4277], ["Si", 0.1182, 0.3721, 0.3855], ["Si", 0.3637, 0.1309, 0.3827], ["Si", 0.1305, 0.8744, 0.3839], ["Si", 0.3778, 0.6118, 0.3877], ["Si", 0.6373, 0.3696, 0.3828], ["Si", 0.8865, 0.1073, 0.3872], ["Si", 0.6182, 0.8703, 0.3825], ["Si", 0.8741, 0.6214, 0.3893], ["Si", 0.9975, 0.2443, 0.3422], ["Si", 0.2478, 0.0007, 0.3398], ["Si", 0.9983, 0.7475, 0.3439], ["Si", 0.247, 0.4975, 0.3432], ["Si", 0.5005, 0.2501, 0.3419], ["Si", 0.7496, 0.9975, 0.3425], ["Si", 0.494, 0.7428, 0.3413], ["Si", 0.7554, 0.502, 0.3413], ["Si", 0.125, 0.125, 0.2984], ["Si", 0.375, 0.375, 0.2984], ["Si", 0.125, 0.625, 0.2984], ["Si", 0.375, 0.875, 0.2984], ["Si", 0.625, 0.125, 0.2984], ["Si", 0.875, 0.375, 0.2984], ["Si", 0.625, 0.625, 0.2984], ["Si", 0.875, 0.875, 0.2984], ["Si", 0.0, 0.0, 0.2558], ["Si", 0.25, 0.25, 0.2558], ["Si", 0.0, 0.5, 0.2558], ["Si", 0.25, 0.75, 0.2558], ["Si", 0.5, 0.0, 0.2558], ["Si", 0.75, 0.25, 0.2558], ["Si", 0.5, 0.5, 0.2558], ["Si", 0.75, 0.75, 0.2558], ["Si", 0.125, 0.375, 0.2132], ["Si", 0.375, 0.125, 0.2132], ["Si", 0.125, 0.875, 0.2132], ["Si", 0.375, 0.625, 0.2132], ["Si", 0.625, 0.375, 0.2132], ["Si", 0.875, 0.125, 0.2132], ["Si", 0.625, 0.875, 0.2132], ["Si", 0.875, 0.625, 0.2132], ["Si", 0.0, 0.25, 0.1705], ["Si", 0.25, 0.0, 0.1705], ["Si", 0.0, 0.75, 0.1705], ["Si", 0.25, 0.5, 0.1705], ["Si", 0.5, 0.25, 0.1705], ["Si", 0.75, 0.0, 0.1705], ["Si", 0.5, 0.75, 0.1705], ["Si", 0.75, 0.5, 0.1705], ["Si", 0.125, 0.125, 0.1279], ["Si", 0.375, 0.375, 0.1279], ["Si", 0.125, 0.625, 0.1279], ["Si", 0.375, 0.875, 0.1279], ["Si", 0.625, 0.125, 0.1279], ["Si", 0.875, 0.375, 0.1279], ["Si", 0.625, 0.625, 0.1279], ["Si", 0.875, 0.875, 0.1279], ["Si", 0.0009, 0.0006, 0.0842], ["Si", 0.2449, 0.2565, 0.0851], ["Si", 0.0007, 0.4987, 0.0836], ["Si", 0.2508, 0.7523, 0.0838], ["Si", 0.5007, 0.0009, 0.0832], ["Si", 0.7516, 0.2478, 0.0832], ["Si", 0.4977, 0.501, 0.0854], ["Si", 0.7497, 0.7514, 0.0852], ["Si", 0.1195, 0.3737, 0.0378], ["Si", 0.3744, 0.1365, 0.0437], ["Si", 0.1249, 0.8745, 0.0403], ["Si", 0.3801, 0.6309, 0.041], ["Si", 0.6206, 0.3743, 0.0429], ["Si", 0.8806, 0.1258, 0.0391], ["Si", 0.6315, 0.8769, 0.04], ["Si", 0.877, 0.6278, 0.0427], ["Si", 0.0195, 0.2243, 0.9906], ["Si", 0.2351, 0.0267, 0.003], ["Si", 0.9819, 0.7653, 0.9968], ["Si", 0.2659, 0.4913, 0.0003], ["Si", 0.4755, 0.2782, 0.9971], ["Si", 0.7794, 0.9798, 0.9967], ["Si", 0.534, 0.7269, 0.9974], ["Si", 0.7374, 0.5103, 0.0034], ["O", 0.8393, 0.9981, 0.5835], ["O", 0.2505, 0.2677, 0.9106], ["Sc", 0.3049, 0.3938, 0.8156], ["Sc", 0.4036, 0.6614, 0.5708], ["O", 0.7296, 0.6259, 0.8116], ["O", 0.0156, 0.5855, 0.8604], ["Sr", 0.5349, 0.8328, 0.4998], ["O", 0.8769, 0.3606, 0.4479], ["Sc", 0.0504, 0.3712, 0.663], ["O", 0.2319, 0.526, 0.9519], ["O", 0.9394, 0.4879, 0.7826], ["Sc", 0.5899, 0.5057, 0.8347], ["O", 0.7247, 0.4937, 0.8862], ["O", 0.4359, 0.5475, 0.8024], ["O", 0.7376, 0.1937, 0.4698], ["O", 0.2348, 0.6448, 0.6025], ["O", 0.76, 0.9958, 0.8345], ["O", 0.0163, 0.5535, 0.6489], ["O", 0.2472, 0.7167, 0.7994], ["Sr", 0.4574, 0.8548, 0.6741], ["Sc", 0.3772, 0.109, 0.7553], ["O", 0.2523, 0.7514, 0.8911], ["Sc", 0.5131, 0.1602, 0.6709], ["O", 0.9119, 0.3285, 0.8653], ["Sc", 0.0797, 0.2381, 0.8814], ["O", 0.7311, 0.8037, 0.8877], ["O", 0.4589, 0.3482, 0.8601], ["Sr", 0.1051, 0.0627, 0.6987], ["O", 0.2009, 0.4811, 0.7674], ["O", 0.6988, 0.2908, 0.5436], ["O", 0.9724, 0.2574, 0.9433], ["O", 0.7341, 0.0383, 0.9535], ["Sc", 0.1583, 0.5783, 0.5192], ["Sc", 0.3676, 0.1229, 0.9161], ["O", 0.8927, 0.2324, 0.7738], ["O", 0.3798, 0.3957, 0.9866], ["O", 0.0342, 0.7036, 0.9549], ["O", 0.7497, 0.8509, 0.7695], ["O", 0.4559, 0.455, 0.5726], ["O", 0.2654, 0.2912, 0.4737], ["O", 0.569, 0.0212, 0.5441], ["O", 0.6422, 0.6194, 0.9818], ["O", 0.8033, 0.7234, 0.6935], ["O", 0.2289, 0.0387, 0.5237], ["Sc", 0.657, 0.6876, 0.6117], ["Sc", 0.3569, 0.4068, 0.9147], ["O", 0.88, 0.3761, 0.6916], ["O", 0.51, 0.075, 0.8022], ["Sc", 0.85, 0.2774, 0.5123], ["O", 0.6743, 0.3521, 0.8063], ["O", 0.6985, 0.5182, 0.7222], ["Sc", 0.3504, 0.6534, 0.8484], ["O", 0.99, 0.1949, 0.5392], ["Sc", 0.3732, 0.0429, 0.5673], ["Sc", 0.9978, 0.0775, 0.5954], ["Sc", 0.8407, 0.5591, 0.6685], ["O", 0.5252, 0.0252, 0.7184], ["Sc", 0.6557, 0.0216, 0.5992], ["Sr", 0.1523, 0.9379, 0.8246], ["O", 0.4805, 0.3273, 0.641], ["Sc", 0.6977, 0.689, 0.7484], ["O", 0.3444, 0.1835, 0.6963], ["Sc", 0.3845, 0.4088, 0.5148], ["O", 0.3769, 0.8725, 0.4391], ["O", 0.13, 0.1213, 0.9843], ["O", 0.3728, 0.2867, 0.7716], ["O", 0.2249, 0.0209, 0.759], ["Sc", 0.8148, 0.8157, 0.8267], ["Sc", 0.813, 0.2012, 0.6703], ["Sc", 0.6049, 0.3601, 0.594], ["Sc", 0.5968, 0.9443, 0.7686], ["O", 0.005, 0.0939, 0.8558], ["O", 0.4999, 0.7687, 0.95], ["Sc", 0.0561, 0.7111, 0.6107], ["O", 0.036, 0.8956, 0.628], ["O", 0.5057, 0.9977, 0.8983], ["Sc", 0.684, 0.993, 0.8954], ["Sc", 0.1896, 0.8643, 0.5158], ["O", 0.3375, 0.5887, 0.5152], ["Sc", 0.8461, 0.868, 0.6529], ["O", 0.2633, 0.5081, 0.8697], ["O", 0.8777, 0.8691, 0.9854], ["O", 0.6519, 0.2759, 0.7071], ["O", 0.6642, 0.8661, 0.6338], ["O", 0.1211, 0.1277, 0.4432], ["O", 0.0369, 0.5099, 0.4776], ["Sc", 0.5736, 0.1685, 0.5072], ["Sc", 0.2926, 0.3526, 0.7173], ["O", 0.8646, 0.0323, 0.6821], ["Sc", 0.0515, 0.34, 0.774], ["O", 0.2022, 0.7341, 0.4696], ["O", 0.0737, 0.733, 0.5454], ["Sc", 0.1751, 0.2141, 0.5284], ["O", 0.7494, 0.7977, 0.4709], ["O", 0.5881, 0.7051, 0.5575], ["O", 0.6779, 0.1874, 0.6274], ["O", 0.7918, 0.4302, 0.966], ["O", 0.6161, 0.623, 0.4407], ["O", 0.4125, 0.5011, 0.7082], ["Sc", 0.7977, 0.3222, 0.9157], ["Sc", 0.0769, 0.6296, 0.8005], ["Sc", 0.13, 0.6254, 0.9096], ["O", 0.9816, 0.2136, 0.6361], ["O", 0.4684, 0.0389, 0.6237], ["O", 0.4748, 0.6591, 0.6337], ["O", 0.7052, 0.1913, 0.8783], ["O", 0.3234, 0.9875, 0.9639], ["O", 0.2361, 0.4092, 0.6531], ["Sc", 0.3686, 0.875, 0.9159], ["O", 0.147, 0.2977, 0.8254], ["Sc", 0.7723, 0.3624, 0.7505], ["O", 0.5231, 0.7666, 0.7482], ["Sc", 0.3164, 0.3311, 0.6022], ["Sr", 0.8717, 0.8279, 0.5304], ["Sc", 0.8647, 0.4987, 0.8416], ["Sc", 0.6523, 0.6621, 0.9135], ["Sc", 0.5737, 0.44, 0.6849], ["O", 0.2267, 0.1692, 0.5912], ["O", 0.0177, 0.9347, 0.4792], ["O", 0.4938, 0.2415, 0.9482], ["O", 0.5215, 0.0492, 0.4624], ["Sc", 0.3115, 0.5911, 0.6576], ["O", 0.1132, 0.2892, 0.7164], ["O", 0.351, 0.8468, 0.5507], ["O", 0.6864, 0.4941, 0.6323], ["Sc", 0.5691, 0.221, 0.8348], ["O", 0.2871, 0.7179, 0.6992], ["O", 0.2121, 0.3956, 0.5485], ["O", 0.4274, 0.227, 0.542], ["Sc", 0.8539, 0.1575, 0.8318], ["O", 0.5064, 0.4156, 0.468], ["O", 0.8547, 0.7085, 0.6097], ["O", 0.2746, 0.0081, 0.8829], ["O", 0.986, 0.7834, 0.8084], ["Sc", 0.359, 0.6471, 0.7516], ["O", 0.5099, 0.6214, 0.8791]]}, "structure_after_r2scan": {"lattice_angstrom": [[10.88, 0.0, 0.0], [0.0, 10.88, 0.0], [0.0, 0.0, 31.9]], "sites_fractional": [["Si", 0.0349, 0.0048, 0.434], ["Si", 0.2203, 0.2354, 0.4295], ["Si", 0.9788, 0.4761, 0.4313], ["Si", 0.2693, 0.769, 0.4263], ["Si", 0.4692, 0.9878, 0.4196], ["Si", 0.7772, 0.2588, 0.4238], ["Si", 0.5311, 0.5055, 0.4267], ["Si", 0.7192, 0.7314, 0.4274], ["Si", 0.1167, 0.3734, 0.3855], ["Si", 0.3628, 0.1348, 0.3831], ["Si", 0.1298, 0.8747, 0.3839], ["Si", 0.3756, 0.6144, 0.3882], ["Si", 0.6353, 0.3715, 0.3824], ["Si", 0.8856, 0.1095, 0.3877], ["Si", 0.6178, 0.8717, 0.3824], ["Si", 0.8729, 0.6244, 0.3888], ["Si", 0.9974, 0.2445, 0.3419], ["Si", 0.248, 0.0015, 0.34], ["Si", 0.9987, 0.7482, 0.3432], ["Si", 0.2471, 0.498, 0.343], ["Si", 0.5003, 0.2505, 0.3415], ["Si", 0.7501, 0.9983, 0.3424], ["Si", 0.4937, 0.7434, 0.3413], ["Si", 0.7555, 0.5024, 0.341], ["Si", 0.125, 0.125, 0.2984], ["Si", 0.375, 0.375, 0.2984], ["Si", 0.125, 0.625, 0.2984], ["Si", 0.375, 0.875, 0.2984], ["Si", 0.625, 0.125, 0.2984], ["Si", 0.875, 0.375, 0.2984], ["Si", 0.625, 0.625, 0.2984], ["Si", 0.875, 0.875, 0.2984], ["Si", 0.0, 0.0, 0.2558], ["Si", 0.25, 0.25, 0.2558], ["Si", 0.0, 0.5, 0.2558], ["Si", 0.25, 0.75, 0.2558], ["Si", 0.5, 0.0, 0.2558], ["Si", 0.75, 0.25, 0.2558], ["Si", 0.5, 0.5, 0.2558], ["Si", 0.75, 0.75, 0.2558], ["Si", 0.125, 0.375, 0.2132], ["Si", 0.375, 0.125, 0.2132], ["Si", 0.125, 0.875, 0.2132], ["Si", 0.375, 0.625, 0.2132], ["Si", 0.625, 0.375, 0.2132], ["Si", 0.875, 0.125, 0.2132], ["Si", 0.625, 0.875, 0.2132], ["Si", 0.875, 0.625, 0.2132], ["Si", 0.0, 0.25, 0.1705], ["Si", 0.25, 0.0, 0.1705], ["Si", 0.0, 0.75, 0.1705], ["Si", 0.25, 0.5, 0.1705], ["Si", 0.5, 0.25, 0.1705], ["Si", 0.75, 0.0, 0.1705], ["Si", 0.5, 0.75, 0.1705], ["Si", 0.75, 0.5, 0.1705], ["Si", 0.125, 0.125, 0.1279], ["Si", 0.375, 0.375, 0.1279], ["Si", 0.125, 0.625, 0.1279], ["Si", 0.375, 0.875, 0.1279], ["Si", 0.625, 0.125, 0.1279], ["Si", 0.875, 0.375, 0.1279], ["Si", 0.625, 0.625, 0.1279], ["Si", 0.875, 0.875, 0.1279], ["Si", 0.0009, 0.0009, 0.0844], ["Si", 0.2457, 0.2556, 0.0849], ["Si", 0.0005, 0.4988, 0.0841], ["Si", 0.2502, 0.753, 0.0842], ["Si", 0.5008, 0.0009, 0.0835], ["Si", 0.7518, 0.2479, 0.0836], ["Si", 0.4976, 0.5003, 0.0855], ["Si", 0.7498, 0.7518, 0.0854], ["Si", 0.1184, 0.3738, 0.0382], ["Si", 0.375, 0.1346, 0.0431], ["Si", 0.124, 0.8745, 0.0406], ["Si", 0.3792, 0.6316, 0.0415], ["Si", 0.6212, 0.3735, 0.0429], ["Si", 0.8806, 0.1268, 0.0394], ["Si", 0.6317, 0.8787, 0.0401], ["Si", 0.8775, 0.6279, 0.0433], ["Si", 0.0199, 0.2254, 0.9915], ["Si", 0.2326, 0.0263, 0.0033], ["Si", 0.9809, 0.7656, 0.9977], ["Si", 0.2653, 0.4909, 0.0019], ["Si", 0.4754, 0.2786, 0.9976], ["Si", 0.781, 0.9807, 0.9973], ["Si", 0.5352, 0.7264, 0.9994], ["Si", 0.7373, 0.5122, 0.0044], ["O", 0.8455, 0.0028, 0.5842], ["O", 0.2514, 0.2658, 0.9096], ["Sc", 0.3065, 0.4041, 0.8177], ["Sc", 0.3994, 0.6849, 0.5706], ["O", 0.7365, 0.6426, 0.8111], ["O", 0.0204, 0.593, 0.8591], ["Sr", 0.5362, 0.8411, 0.4984], ["O", 0.8752, 0.365, 0.4467], ["Sc", 0.0566, 0.376, 0.6625], ["O", 0.231, 0.5239, 0.9532], ["O", 0.9401, 0.4969, 0.782], ["Sc", 0.5942, 0.5277, 0.8347], ["O", 0.7242, 0.5111, 0.8862], ["O", 0.4355, 0.557, 0.8034], ["O", 0.7359, 0.1992, 0.4695], ["O", 0.2397, 0.663, 0.6051], ["O", 0.7565, 0.007, 0.8323], ["O", 0.0207, 0.5595, 0.6473], ["O", 0.2501, 0.7264, 0.8001], ["Sr", 0.4657, 0.8692, 0.6761], ["Sc", 0.3837, 0.1216, 0.7566], ["O", 0.251, 0.7539, 0.8935], ["Sc", 0.5209, 0.173, 0.6723], ["O", 0.9125, 0.3389, 0.8658], ["Sc", 0.0789, 0.2473, 0.8821], ["O", 0.7393, 0.8173, 0.8883], ["O", 0.4647, 0.3652, 0.8617], ["Sr", 0.1014, 0.0696, 0.7003], ["O", 0.2015, 0.4868, 0.7689], ["O", 0.695, 0.2957, 0.5434], ["O", 0.9722, 0.2616, 0.9441], ["O", 0.7392, 0.0443, 0.9542], ["Sc", 0.1592, 0.5888, 0.5157], ["Sc", 0.3679, 0.1195, 0.9177], ["O", 0.8952, 0.2424, 0.774], ["O", 0.3789, 0.3955, 0.9884], ["O", 0.0327, 0.7027, 0.9558], ["O", 0.7593, 0.8644, 0.7686], ["O", 0.4651, 0.4491, 0.5706], ["O", 0.2538, 0.2992, 0.4745], ["O", 0.5726, 0.0287, 0.5449], ["O", 0.643, 0.6212, 0.9833], ["O", 0.8166, 0.7343, 0.6938], ["O", 0.1645, 0.0387, 0.5471], ["Sc", 0.6577, 0.6987, 0.6115], ["Sc", 0.3572, 0.4045, 0.9168], ["O", 0.8868, 0.3852, 0.6905], ["O", 0.5158, 0.0903, 0.8039], ["Sc", 0.8466, 0.2887, 0.5115], ["O", 0.6808, 0.3726, 0.8063], ["O", 0.7068, 0.5319, 0.7216], ["Sc", 0.3491, 0.6623, 0.8496], ["O", 0.9891, 0.221, 0.5406], ["Sc", 0.3685, 0.0571, 0.5715], ["Sc", 0.011, 0.0782, 0.5916], ["Sc", 0.8467, 0.5699, 0.6673], ["O", 0.534, 0.0389, 0.7203], ["Sc", 0.6607, 0.0303, 0.599], ["Sr", 0.1559, 0.9473, 0.8248], ["O", 0.4879, 0.3409, 0.642], ["Sc", 0.7078, 0.7038, 0.7479], ["O", 0.3563, 0.2013, 0.6985], ["Sc", 0.3839, 0.4157, 0.5143], ["O", 0.3748, 0.877, 0.4393], ["O", 0.1299, 0.1225, 0.9838], ["O", 0.3797, 0.2986, 0.7742], ["O", 0.2299, 0.0349, 0.7596], ["Sc", 0.8192, 0.8267, 0.8269], ["Sc", 0.8209, 0.209, 0.6698], ["Sc", 0.6154, 0.3693, 0.5956], ["Sc", 0.6084, 0.9612, 0.7712], ["O", 0.0048, 0.1029, 0.8561], ["O", 0.5018, 0.7679, 0.9517], ["Sc", 0.0576, 0.7181, 0.611], ["O", 0.0382, 0.8994, 0.6303], ["O", 0.5115, 0.9985, 0.9033], ["Sc", 0.6868, 0.0046, 0.8958], ["Sc", 0.1759, 0.8757, 0.5178], ["O", 0.3414, 0.5986, 0.5171], ["Sc", 0.8521, 0.8789, 0.6529], ["O", 0.2676, 0.5138, 0.8721], ["O", 0.8763, 0.8682, 0.9853], ["O", 0.6578, 0.2897, 0.7071], ["O", 0.6675, 0.8755, 0.6346], ["O", 0.1268, 0.1232, 0.4447], ["O", 0.0333, 0.5167, 0.4766], ["Sc", 0.571, 0.171, 0.5064], ["Sc", 0.2966, 0.3667, 0.7196], ["O", 0.8635, 0.0404, 0.6841], ["Sc", 0.0557, 0.3494, 0.7744], ["O", 0.2015, 0.7399, 0.4709], ["O", 0.0738, 0.7374, 0.5454], ["Sc", 0.1753, 0.2309, 0.532], ["O", 0.749, 0.7996, 0.4708], ["O", 0.586, 0.7196, 0.5578], ["O", 0.6836, 0.1962, 0.6276], ["O", 0.7913, 0.4359, 0.9658], ["O", 0.6155, 0.6251, 0.4412], ["O", 0.4181, 0.5163, 0.7103], ["Sc", 0.7987, 0.3305, 0.916], ["Sc", 0.0788, 0.6397, 0.7997], ["Sc", 0.1316, 0.6263, 0.9107], ["O", 0.9923, 0.2125, 0.6372], ["O", 0.4715, 0.0496, 0.6248], ["O", 0.4773, 0.6708, 0.6338], ["O", 0.7064, 0.2026, 0.8776], ["O", 0.3166, 0.9835, 0.9633], ["O", 0.2417, 0.4273, 0.656], ["Sc", 0.3753, 0.8724, 0.9166], ["O", 0.148, 0.3071, 0.8264], ["Sc", 0.7794, 0.3761, 0.7501], ["O", 0.5313, 0.7796, 0.7499], ["Sc", 0.3234, 0.3555, 0.6045], ["Sr", 0.8677, 0.8305, 0.5304], ["Sc", 0.8663, 0.5092, 0.8415], ["Sc", 0.6546, 0.679, 0.9141], ["Sc", 0.5782, 0.4533, 0.6858], ["O", 0.2463, 0.1957, 0.5954], ["O", 0.0162, 0.937, 0.479], ["O", 0.492, 0.2473, 0.9478], ["O", 0.5213, 0.0504, 0.462], ["Sc", 0.3162, 0.6079, 0.6599], ["O", 0.1186, 0.2974, 0.7169], ["O", 0.3467, 0.8651, 0.548], ["O", 0.6905, 0.5068, 0.6325], ["Sc", 0.5721, 0.2422, 0.8339], ["O", 0.2949, 0.7349, 0.7015], ["O", 0.2133, 0.4102, 0.5492], ["O", 0.4089, 0.2162, 0.5349], ["Sc", 0.8549, 0.1674, 0.8315], ["O", 0.5021, 0.4203, 0.467], ["O", 0.856, 0.7149, 0.6096], ["O", 0.2879, 0.0054, 0.8808], ["O", 0.9896, 0.7939, 0.8079], ["Sc", 0.3711, 0.6645, 0.7533], ["O", 0.5179, 0.6593, 0.8747]]}, "definitions": "The barrier for holes is the channel's valence edge less the insulator's, and that for electrons is the insulator's conduction edge less the channel's. By our own rule, the glass's valence edge passes over one filled level for every 20 anions, which in oxides usually puts it 0.2 to 0.7 eV under the highest, and with nitrogen can put it further. Its conduction edge passes over up to as many empty levels that are spread over fewer than ten atoms.", "run_times": ["r²SCAN and HSE06 on the channel's crystal in our DFT code (8 atoms): 26 s on 16 vCPUs (Intel Xeon).", "melt, quench and vibrations of the glass with PET-MAD, 6 runs (103 atoms): 1,212 to 1,484 s each on 4 vCPUs (Intel Xeon).", "r²SCAN relaxation of the glass in our DFT code, 6 runs (103 atoms): 167 to 566 s each on 16 vCPUs (AMD EPYC, Intel Xeon).", "levels of the glass in our DFT code, once with HSE06 and twice with dielectric-dependent PBE0, 6 runs (103 atoms): 235 to 528 s each on 16 vCPUs (AMD EPYC, Intel Xeon).", "melt and quench of the insulator on the channel with PET-MAD, 10 runs (224 atoms): 611 to 2,261 s each on 16 vCPUs (AMD EPYC, Intel Xeon).", "r²SCAN relaxation of the stack in our DFT code, 10 runs (224 atoms): 129 to 383 s each on 16 vCPUs (AMD EPYC, Intel Xeon)."]}